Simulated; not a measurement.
{"material": "amorphous SiO₂/largely crystalline HfO₂ with an oxide layer of 75% Pr and 25% Gd", "family": "dipole layers between amorphous silica and largely crystalline hafnia", "design": {"dopant": "Pr", "codopant": "Gd", "share": 25}, "added_cations_1e14_per_cm2": {"Gd": 1.81, "Pr": 5.44}, "method": "Learned potentials made this structure. NEP89 quenched the two films, and PET-MAD relaxed them, and then, with every mass set to 25 u, melted the middle of the stack at 5000 K, held it at 3200 K for 4.5 ps, cooled it to 1400 K in 9 ps and then to 100 K, and relaxed it. r²SCAN in VASP at 420 eV (PAW, Γ point, dipole correction) then relaxed it for up to 12 steps, towards 0.12 eV/Å. Atoms tagged 0 stayed where the potentials put them, and those tagged 2 moved as one body. A threshold shift is the vacuum step of a blank, which is the same stack with a layer of HfO₂, less this stack's. The learned potential is poor for open 4f shells, so it melted Y in place of Gd, and only the DFT relaxation tells the two apart. There Gd is trivalent, with its 4f electrons held in the core, so their levels are left out of the gap. The learned potential is poor for open 4f shells, so it melted La in place of Pr, and only the DFT relaxation tells the two apart. There Pr is trivalent, with its 4f electrons held in the core, so their levels are left out of the gap. Our DFT code has no PAW file of Eu, Gd or Yb with 4f in the core, so VASP calculated these cells. The undoped ones are our DFT code's.", "check_against_measurements": "This method missed its check: for six elements, differences between mean shifts were 0.32 V off, where 0.25 was allowed and predicting no change gives 0.44. That supports a large change's direction, and not its size. The other quantities are unchecked. Measured with Gd alone, in other stacks: about −0.35 V from a cap of unknown dose, though +0.11 V without the gate's silicon overlayer (Caraveo-Frescas et al., Applied Physics Letters, 2012). No measured shift was compared for Pr.", "limits": "There is no silicon channel, gate metal or fixed charge, and the layer was put at the interface by hand. The potentials have no explicit long-range electrostatics. PET-MAD's energies favour large dipoles more than r²SCAN's do, so it probably exaggerates differences between layers. The slab's free faces can set its gap. The melt's height is fixed by an assumed volume for each oxide, which the added thickness mostly repeats.", "note": "This is one small glass. Its step scatters from glass to glass by 0.6 to 1.2 V, depending on the layer, so only the mean of many is a prediction. A state's shares are of its weight inside VASP's PAW spheres, and another division would give other shares.", "caution": "Some of these results are doubtful; see the notes after them.", "zero_of_the_shifts": "The blank only adds HfO₂ to HfO₂, which should shift nothing, yet its vacuum step lies 0.26 ± 0.05 V from that of the stack with no layer, for an unknown cause. So the zero of these shifts is unsure by about that much, and those from the blank were mostly more negative than the measured ones.", "threshold_shift_of_all_cells_V": {"mean": -0.551, "standard_error": 0.065, "cells": 128, "mean_from_the_stack_with_no_layer": -0.287}, "r2SCAN": {"vacuum_step_hafnia_less_silica_eV": -0.16, "slab_gap_eV": 4.076, "highest_filled_state_shares": {"O": 0.92, "Si": 0.0, "Hf": 0.07, "Pr": 0.0, "Gd": 0.0}, "lowest_empty_state_shares": {"O": 0.36, "Si": 0.15, "Hf": 0.29, "Pr": 0.11, "Gd": 0.09}, "threshold_shift_V": -0.387, "largest_force_left_eV_per_angstrom": 0.09, "dopants": {"Gd": {"effective_coordination_number": 5.99, "oxygen_bond_angstrom": 2.339, "share_of_its_oxygens_on_Si": 0.38, "share_of_its_oxygens_on_Hf": 0.62}, "Pr": {"effective_coordination_number": 5.43, "oxygen_bond_angstrom": 2.405, "share_of_its_oxygens_on_Si": 0.48, "share_of_its_oxygens_on_Hf": 0.6}}, "Si_O_Si_bridges": 40, "oxygens_on_one_Si": 16, "O_O_bonds": 0}, "structure_from_the_learned_potentials": {"cell_angstrom": [10.5, 10.5, 30.0], "elements": "O O Si Si O O O O O Si O O O Si Si Si O O Si O Si O O Si O Si O Si O O O O O O O Si Si O Si O Si Si Si O O O Si Si O Si O O O O Si O O Si O O O O O O Si O O O O O Si O Hf O O O O Hf Hf Hf O O O O O Hf O Hf O Hf O O O O Hf Hf O O Hf O O O Hf Hf Hf O O O O Hf O O Hf O O Hf Hf O O O O O O O O Hf O Hf O O O O Hf O O O Hf Hf O Hf O O Hf O Pr O Pr O O O Gd Pr O Pr O O O O O Pr O O Pr Gd", "tags": "01011100010100111110101100111011011000000010000101000001101110110101001122121222111121212111222212121112122211222112112212211112111212212221121211111111111111111111", "positions_angstrom": [[4.548, 9.423, 6.527], [9.853, 3.437, 9.615], [1.286, 8.733, 9.136], [0.804, 2.784, 9.952], [4.101, 8.027, 10.95], [3.834, 0.038, 10.355], [8.358, 1.677, 8.698], [8.595, 7.397, 7.991], [8.01, 4.345, 7.803], [4.584, 6.558, 10.477], [7.079, 8.586, 6.038], [1.191, 1.921, 11.336], [4.397, 6.359, 8.914], [4.321, 5.8, 7.418], [1.326, 8.886, 16.548], [3.16, 9.335, 11.17], [10.026, 8.558, 12.784], [8.746, 5.966, 10.125], [7.611, 5.906, 11.289], [0.946, 1.65, 8.68], [9.354, 7.296, 9.413], [2.76, 8.645, 8.449], [5.949, 1.417, 9.94], [2.557, 2.354, 12.287], [8.089, 6.135, 5.812], [7.242, 4.876, 6.458], [5.651, 8.263, 14.217], [4.327, 1.523, 9.974], [6.339, 5.344, 18.932], [6.336, 0.711, 5.556], [6.74, 2.452, 14.295], [3.647, 5.589, 11.383], [6.229, 2.314, 7.595], [6.168, 5.696, 14.597], [2.326, 3.87, 12.797], [0.662, 1.818, 7.069], [0.393, 9.435, 6.462], [3.767, 2.085, 8.529], [6.037, 2.273, 5.997], [2.039, 2.406, 6.493], [8.977, 3.139, 8.266], [6.831, 1.205, 8.596], [9.831, 0.564, 16.186], [0.237, 0.528, 6.163], [6.647, 10.227, 7.974], [4.456, 2.57, 5.856], [3.451, 2.866, 7.112], [8.622, 8.582, 11.975], [1.895, 8.942, 6.02], [2.113, 5.026, 11.661], [9.952, 2.892, 6.984], [6.951, 3.549, 5.486], [3.434, 4.455, 7.394], [9.718, 8.455, 5.868], [8.378, 7.651, 6.404], [3.809, 2.413, 11.226], [1.64, 4.194, 10.297], [3.227, 8.516, 6.875], [7.666, 9.78, 12.349], [1.334, 6.192, 12.45], [3.559, 7.243, 16.116], [3.613, 6.975, 6.547], [2.63, 1.423, 13.57], [6.136, 6.339, 10.782], [6.135, 9.835, 6.477], [8.916, 8.545, 10.356], [0.512, 7.299, 9.313], [3.802, 8.607, 18.748], [0.296, 9.447, 8.075], [5.799, 5.492, 6.852], [6.594, 7.219, 15.053], [1.607, 9.317, 10.599], [1.489, 0.136, 22.985], [5.324, 8.89, 22.505], [9.209, 4.579, 14.548], [0.121, 0.14, 24.457], [1.357, 3.61, 20.858], [9.326, 1.885, 24.085], [1.488, 7.136, 22.983], [9.326, 8.884, 24.087], [3.958, 10.368, 20.664], [9.157, 6.647, 19.965], [6.542, 2.032, 18.856], [1.151, 7.325, 20.785], [5.369, 7.139, 24.464], [2.345, 6.041, 17.234], [8.181, 0.135, 24.513], [4.951, 5.566, 20.393], [2.601, 1.886, 22.701], [0.038, 5.348, 20.344], [0.921, 5.094, 18.587], [6.508, 3.623, 20.937], [0.122, 7.138, 24.458], [8.181, 3.636, 24.512], [4.073, 8.884, 24.088], [6.738, 7.136, 22.99], [8.221, 7.32, 15.2], [0.074, 5.392, 22.5], [4.648, 8.949, 16.956], [7.849, 1.886, 22.701], [3.925, 7.4, 20.88], [9.344, 3.592, 20.178], [7.383, 4.219, 13.969], [1.488, 3.636, 22.984], [5.438, 8.9, 20.318], [8.18, 7.135, 24.514], [5.369, 0.138, 24.462], [7.85, 5.387, 22.7], [2.587, 3.878, 16.953], [5.016, 1.795, 20.313], [7.852, 8.885, 22.701], [5.37, 3.638, 24.464], [4.073, 5.385, 24.09], [1.187, 8.399, 14.962], [4.055, 3.617, 20.551], [4.074, 1.884, 24.09], [7.533, 3.752, 19.205], [5.086, 0.147, 15.998], [0.074, 8.89, 22.501], [5.323, 5.39, 22.506], [6.466, 7.217, 20.825], [0.121, 3.637, 24.456], [2.928, 3.637, 24.512], [0.978, 5.749, 15.737], [6.046, 9.566, 18.432], [0.124, 1.859, 20.322], [0.984, 2.25, 18.615], [6.738, 0.135, 22.99], [6.562, 0.119, 20.778], [0.588, 1.53, 15.739], [8.551, 4.537, 17.627], [2.929, 0.135, 24.512], [2.582, 8.811, 20.303], [0.074, 1.891, 22.499], [2.602, 8.886, 22.697], [1.175, 10.39, 20.725], [9.325, 5.386, 24.086], [6.737, 3.636, 22.99], [5.322, 1.891, 22.506], [2.602, 3.566, 19.067], [9.127, 0.572, 20.124], [2.928, 7.136, 24.511], [7.685, 0.258, 18.758], [2.601, 5.386, 22.699], [8.004, 6.862, 17.878], [8.714, 1.164, 17.203], [3.404, 7.332, 13.843], [8.559, 8.959, 18.679], [7.524, 4.487, 12.011], [1.342, 7.786, 17.741], [9.746, 8.782, 20.45], [10.458, 3.775, 16.568], [3.496, 5.497, 18.897], [6.812, 0.19, 14.26], [2.654, 9.839, 16.576], [3.769, 1.921, 18.661], [9.154, 0.158, 14.768], [2.926, 9.35, 12.761], [8.074, 7.042, 12.38], [3.197, 1.622, 16.269], [6.135, 7.555, 16.61], [10.499, 9.758, 16.878], [0.739, 10.362, 13.471], [10.173, 6.649, 14.151]]}, "structure_after_r2SCAN": {"cell_angstrom": [10.5, 10.5, 30.0], "elements": "O O Si Si O O O O O Si O O O Si Si Si O O Si O Si O O Si O Si O Si O O O O O O O Si Si O Si O Si Si Si O O O Si Si O Si O O O O Si O O Si O O O O O O Si O O O O O Si O Hf O O O O Hf Hf Hf O O O O O Hf O Hf O Hf O O O O Hf Hf O O Hf O O O Hf Hf Hf O O O O Hf O O Hf O O Hf Hf O O O O O O O O Hf O Hf O O O O Hf O O O Hf Hf O Hf O O Hf O Pr O Pr O O O Gd Pr O Pr O O O O O Pr O O Pr Gd", "tags": "01011100010100111110101100111011011000000010000101000001101110110101001122121222111121212111222212121112122211222112112212211112111212212221121211111111111111111111", "positions_angstrom": [[4.548, 9.423, 6.527], [9.864, 3.442, 9.603], [1.286, 8.733, 9.136], [0.817, 2.796, 9.933], [4.068, 8.034, 10.94], [3.845, 0.052, 10.343], [8.358, 1.677, 8.698], [8.595, 7.397, 7.991], [8.01, 4.345, 7.803], [4.618, 6.588, 10.466], [7.079, 8.586, 6.038], [1.2, 1.944, 11.313], [4.397, 6.359, 8.914], [4.321, 5.8, 7.418], [1.374, 8.899, 16.501], [3.153, 9.361, 11.154], [10.03, 8.612, 12.676], [8.768, 5.942, 10.078], [7.626, 5.905, 11.234], [0.946, 1.65, 8.68], [9.363, 7.287, 9.399], [2.76, 8.645, 8.449], [5.957, 1.436, 9.935], [2.562, 2.385, 12.252], [8.089, 6.135, 5.812], [7.242, 4.876, 6.458], [5.636, 8.157, 14.057], [4.338, 1.537, 9.971], [6.362, 5.112, 18.531], [6.336, 0.711, 5.556], [6.891, 2.369, 14.122], [3.715, 5.572, 11.358], [6.229, 2.314, 7.595], [6.176, 5.569, 14.426], [2.325, 3.905, 12.74], [0.662, 1.818, 7.069], [0.393, 9.435, 6.462], [3.767, 2.085, 8.529], [6.037, 2.273, 5.997], [2.039, 2.406, 6.493], [8.977, 3.139, 8.266], [6.831, 1.205, 8.596], [9.875, 0.519, 16.119], [0.237, 0.528, 6.163], [6.647, 10.227, 7.974], [4.456, 2.57, 5.856], [3.451, 2.866, 7.112], [8.617, 8.592, 11.902], [1.895, 8.942, 6.02], [2.157, 5.045, 11.584], [9.952, 2.892, 6.984], [6.951, 3.549, 5.486], [3.434, 4.455, 7.394], [9.718, 8.455, 5.868], [8.378, 7.651, 6.404], [3.826, 2.44, 11.208], [1.681, 4.2, 10.229], [3.227, 8.516, 6.875], [7.599, 9.744, 12.237], [1.4, 6.251, 12.322], [3.52, 7.238, 15.904], [3.613, 6.975, 6.547], [2.648, 1.452, 13.522], [6.178, 6.435, 10.736], [6.135, 9.835, 6.477], [8.9, 8.552, 10.287], [0.512, 7.299, 9.313], [3.953, 8.37, 18.45], [0.296, 9.447, 8.075], [5.799, 5.492, 6.852], [6.553, 7.095, 14.898], [1.604, 9.355, 10.578], [1.596, -0.008, 22.59], [5.43, 8.746, 22.111], [9.308, 4.517, 14.314], [0.227, -0.004, 24.063], [1.446, 3.463, 20.487], [9.433, 1.741, 23.691], [1.595, 6.992, 22.589], [9.433, 8.74, 23.693], [4.051, 10.22, 20.276], [9.264, 6.517, 19.609], [6.552, 1.884, 18.552], [1.287, 7.125, 20.45], [5.476, 6.995, 24.069], [2.41, 5.984, 17.035], [8.287, -0.009, 24.119], [5.06, 5.394, 20.05], [2.707, 1.742, 22.307], [0.07, 5.178, 20.01], [1.009, 4.983, 18.283], [6.649, 3.578, 20.566], [0.228, 6.994, 24.064], [8.287, 3.492, 24.118], [4.18, 8.74, 23.694], [6.844, 6.992, 22.595], [8.179, 7.2, 15.092], [0.18, 5.248, 22.106], [4.688, 8.916, 16.679], [7.955, 1.742, 22.307], [4.033, 7.249, 20.571], [9.433, 3.422, 19.79], [7.462, 4.15, 13.837], [1.595, 3.492, 22.59], [5.519, 8.736, 19.96], [8.287, 6.991, 24.12], [5.476, -0.006, 24.068], [7.956, 5.243, 22.306], [2.669, 3.857, 16.64], [5.031, 1.594, 19.956], [7.958, 8.741, 22.307], [5.476, 3.494, 24.069], [4.179, 5.241, 23.695], [1.126, 8.461, 14.92], [4.158, 3.451, 20.208], [4.18, 1.74, 23.696], [7.603, 3.564, 18.828], [5.073, 0.12, 15.679], [0.181, 8.746, 22.107], [5.429, 5.246, 22.112], [6.558, 7.045, 20.375], [0.227, 3.493, 24.062], [3.035, 3.493, 24.118], [1.024, 5.78, 15.567], [6.036, 9.576, 18.09], [0.225, 1.715, 19.946], [1.075, 2.163, 18.234], [6.845, -0.009, 22.596], [6.653, -0.031, 20.426], [0.584, 1.449, 15.479], [8.64, 4.455, 17.317], [3.035, -0.009, 24.118], [2.677, 8.604, 19.939], [0.18, 1.747, 22.105], [2.709, 8.742, 22.303], [1.31, 10.269, 20.345], [9.432, 5.242, 23.692], [6.844, 3.492, 22.595], [5.429, 1.747, 22.111], [2.688, 3.468, 18.758], [9.246, 0.428, 19.796], [3.034, 6.992, 24.117], [7.718, 0.144, 18.534], [2.708, 5.242, 22.305], [7.911, 6.688, 17.677], [8.765, 1.216, 17.066], [3.354, 7.314, 13.684], [8.487, 8.83, 18.357], [7.489, 4.463, 11.889], [1.428, 7.792, 17.704], [9.961, 8.664, 19.956], [10.572, 3.742, 16.309], [3.571, 5.373, 18.623], [6.894, 0.129, 14.202], [2.72, 9.809, 16.467], [3.801, 1.804, 18.327], [9.173, -0.064, 14.779], [2.905, 9.382, 12.739], [8.136, 7.025, 12.317], [3.208, 1.564, 16.042], [6.065, 7.422, 16.438], [10.624, 9.84, 16.958], [0.747, 10.373, 13.452], [10.158, 6.668, 14.038]]}, "notes_on_the_results": {"known_limit": "Where our DFT code holds a lanthanide's 4f shell in the core, it uses pslibrary's PAW files with an added f projector. That projector was set by agreement with VASP, so a repeat in VASP isn't wholly independent. "}, "run_times": ["melt and quench of 2 cells with the learned potential PET-MAD, 64 runs (164 atoms): 1,934 to 5,823 s each on 4 vCPUs (AMD EPYC, Intel Xeon).", "r²SCAN relaxation in VASP, 128 runs (164 atoms): 898 to 4,539 s each on 16 vCPUs (AMD EPYC, Intel Xeon).", "HSE06 single point in VASP, 4 runs (164 atoms): 1,324 to 2,390 s each on 16 vCPUs (AMD EPYC, Intel Xeon)."]}